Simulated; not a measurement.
{"formula": "Na3PS4", "space_group": "P-42_1c", "property": "relaxed structure and ground state", "method": {"name": "B3LYP", "program": "dft", "in_general": "The crystal is relaxed with density functional theory in a plane-wave PAW code, using B3LYP, a hybrid functional that was fitted to molecules, with a fifth of exact exchange, with spin. DFT starts from a learned potential's guess (PET-MAD or PET-OMat) where that lies near the starting structure, and from the starting structure too where the guess goes far. A few collinear magnetic orders are tried wherever a moment survives, and the relaxation keeps the starting symmetry unless such an order lowers it. All this is at 0 K, for perfectly ordered crystals, without zero-point energy, spin–orbit coupling, a Hubbard U or long-range dispersion forces. Here r²SCAN relaxes each crystal first and searches its magnetic orders. B3LYP then relaxes it again on a coarser k-mesh, and its energy is corrected to the usual mesh by the change that r²SCAN shows between the two. In HSE06, where we tested it, that leaves an error of about 2 meV per atom in an insulator, and up to 20 in a metal. Where both functionals give a crystal no moments and a gap of over 0.15 eV, and r²SCAN shows that the coarser mesh displaces its structure, that is corrected in the same way."}, "structure": {"cell": {"a": 7.077, "c": 7.234}, "sites": [["Na", "2a", 0, 0, 0], ["Na", "4d", 0, 0.5, 0.1002], ["P", "2b", 0, 0, 0.5], ["S", "8e", 0.1488, 0.1881, 0.3369]], "relaxed_in": "B3LYP", "starting_structure": "a measured one from the Crystallography Open Database", "before_relaxation": {"space_group": "P-42_1c", "cell": {"a": 6.959, "c": 7.083}, "sites": [["Na", "2a", 0, 0, 0], ["Na", "4d", 0, 0.5, 0.0719], ["P", "2b", 0, 0, 0.5], ["S", "8e", 0.1545, 0.1859, 0.3339]]}}, "values": {"volume_Å3_per_atom": 22.64, "density_g_per_cm3": 2.09, "formation_energy_eV_per_atom": -1.028, "band_gap_eV": 3.8, "least_direct_gap_eV": 3.8, "magnetic_order": "none"}, "measured": ["Measured at 300 K: a = 6.959 Å and c = 7.083 Å (Nishimura et al., Journal of Materials Chemistry A, 2017; COD 7229732). The relaxed volume is 5.6% larger. In the measured cell, the relaxed fractional coordinates put every atom within 0.20 Å of its measured place."], "notes_on_the_results": {"notes": ["Relaxed Na₃PS₄: space group P-42_1c, 16 atoms in the primitive cell, 22.64 Å³ per atom, 2.09 g/cm³", "Neighbours: Na1 has 8 S (4 at 2.97 and 4 at 3.53 Å) [NaS₈ triangular dodecahedron]. Na2 has 6 S (2 at 2.86, 2 at 2.99 and 2 at 3.10 Å). P has 4 S at 2.07 Å. S has 1 P at 2.07 Å and 5 Na (4 at 2.86 to 3.10 and 1 at 3.53 Å). The shortest Na–Na distance is 3.61 Å and Na–P 3.61 Å.", "Formation energy: −1.028 eV per atom, from bcc Na (space group Im-3m), black P (space group Cmce; measured enthalpies usually start from red P or else from white P, which lies higher) and orthorhombic S₈ (space group Fddd).", "Magnetism: no moments.", "r²SCAN had relaxed the crystal to 21.32 Å³ per atom.", "Band gap (B3LYP): 3.80 eV, direct, at Γ. On this structure r²SCAN's gap is 2.71 eV, and direct."]}, "run_times": {"this_calculation": ["r²SCAN single point, 4 runs (16 atoms): from 10 s (36 k-points, spin-polarised) to 27 s (108 k-points) on 4 vCPUs, summing to 72 s.", "r²SCAN relaxation (16 atoms, 36 k-points, 5 steps): 11 s on 4 vCPUs (AMD EPYC).", "B3LYP relaxation (16 atoms, 3×3×3 k-mesh, 6 steps): 86 s on 16 vCPUs (Intel Xeon).", "r²SCAN single point with band energies, 2 runs (16 atoms, 36 k-points): 13 s (bands at 3 k-points) and 15 s (bands at 24 k-points) on 4 vCPUs (Intel Xeon).", "B3LYP single point (16 atoms, 32 k-points): 36 s on 16 vCPUs (Intel Xeon).", "Together these used 40 vCPU-minutes."]}}